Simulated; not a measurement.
{"formula": "SbO(PO4)", "space_group": "C2/c", "property": "elastic stiffness", "method": {"name": "r²SCAN, from the stresses under strains of about 1% with the atoms relaxed, at 0 K", "program": "dft", "known_error": "In our tests of r²SCAN on semiconductors and insulators without moments, the bulk modulus was typically 6% from the measured one (167 crystals), and the shear modulus 4%, mostly too high (57)."}, "notes": ["The constants are the independent ones, in Voigt's notation, with x along a and y in the plane of a and b.", "The first three moduli are a polycrystal's, as Hill's means of Reuss's and Voigt's bounds, and they give the sound speeds and the Debye temperature. The hydrostatic bulk modulus is a single crystal's, in the limit of zero pressure. The minimum conductivity is Cahill's estimate of what vibrations alone would carry in the same solid fully disordered, at high temperature, and isn't the crystal's.", "An elastically stable crystal can still have unstable vibrations.", "The values leave out spin–orbit coupling.", "The remaining notes are on the crystal's structure and ground state.", "The gap in r²SCAN is typically 20 to 30% too narrow, by our tests."], "caution": "Some of these results are doubtful; see the notes after them.", "structure": {"cell": {"a": 6.794, "b": 8.089, "c": 7.06, "beta": 115.98}, "sites": [["Sb", "4a", 0, 0, 0], ["P", "4e", 0, 0.3323, 0.25], ["O", "4e", 0, 0.9097, 0.25], ["O", "8f", 0.0903, 0.2234, 0.1271], ["O", "8f", 0.1837, 0.4425, 0.4033]], "relaxed_in": "r²SCAN", "starting_structure": "a measured one from the Crystallography Open Database"}, "values": {"bulk_modulus_GPa": 101, "shear_modulus_GPa": 52.0, "young_modulus_GPa": 133, "poisson_ratio": 0.28, "elastically_stable": true, "elastic_constants_GPa": {"C11": 132, "C12": 86.0, "C13": 60.3, "C22": 157, "C23": 54.0, "C33": 244, "C44": 28.2, "C55": 112, "C66": 51.2, "C15": 30.0, "C25": 31.9, "C35": -28.5, "C46": 1.3}, "density_g_per_cm3": 4.43, "hydrostatic_bulk_modulus_GPa": 98.1, "bulk_modulus_bounds_GPa": [98.1, 104], "shear_modulus_bounds_GPa": [43.4, 60.6], "universal_anisotropy_index": 2.0, "bulk_over_shear_modulus": 1.94, "young_moduli_along_x_y_z_GPa": [78.0, 98.1, 195], "linear_compressibilities_along_x_y_z_per_TPa": [4.87, 3.39, 1.94], "longitudinal_sound_speed_km_per_s": 6.2, "transverse_sound_speed_km_per_s": 3.43, "mean_sound_speed_km_per_s": 3.82, "debye_temperature_K": 490, "minimum_lattice_thermal_conductivity_W_per_m_K": 1.4}, "ground_state": {"method": "r²SCAN", "program": "dft", "energy_above_hull_meV_per_atom": 0, "magnetic_order": "none"}, "notes_on_the_results": {"notes": ["The crystal is so anisotropic that its polycrystal's shear modulus, and what follows from that, is only a rough guide.", "The remaining notes are on the crystal's structure and ground state.", "Learned potentials relaxed some other structures of this formula and put them higher, and DFT didn't calculate them, so one may still be lower."]}, "run_times": {"this_property": ["r²SCAN relaxation in a fixed cell for the elastic constants, 9 runs (14 atoms, 120 k-points): from 7 s (2 steps) to 20 s (7 steps) on 16 vCPUs (AMD EPYC), summing to 2.0 min."]}}